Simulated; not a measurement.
{"formula": "Ta3Mn2Fe", "space_group": "P4/mmm", "property": "magnetocrystalline anisotropy and orbital moments", "method": {"name": "r²SCAN with spin–orbit coupling, in the projected form, by second variation, summed by tetrahedra", "program": "dft", "known_error": "On 20 ferromagnetic metals in our tests, given their measured structures and orders, it had the measured easy direction for 16 and the anisotropy constant within a factor of two for 10, but another order can reverse its sign. r²SCAN has no unique form for spins that can tilt. On 60 random magnets with small cells, in the DFT code but with smearing, older PAW data and coarser k-meshes, the spin–orbit part in its multicollinear form, which we trust less, differed from the projected form's by a median of 21%, and had the other sign for 6. In the projected form, second variation came within 10% of self-consistent runs for 56 of the 58 of those that had both."}, "notes": ["With so heavy an element, second variation can be a third off a self-consistent result.", "The anisotropy is for 0 K, and includes the dipolar energy. We haven't tested the orbital moments against measurements.", "An element's sites are numbered as they come in the structure.", "The remaining notes are on the crystal's structure and ground state.", "r²SCAN puts the magnetic metals Cr, Fe and Co too low in energy beside many of their compounds, so one that has been made can seem unstable, most of all where that element is among its competing phases.", "r²SCAN can give a metal moments that are too large, or that the real one lacks, and can choose the wrong order."], "caution": "The crystal's structure or ground state is in some doubt; see the notes after the results.", "values": {"anisotropy_constant_MJ_per_m3": 3.92, "anisotropy_energy_meV_per_magnetic_atom": 2.1, "easy_axis": "c", "direction_is_clear_of_the_k_point_error": true, "spin_magnetisation_T": 0.12, "orbital_moments_μB": {"spins along c": {"Ta1": -0.003, "Ta2": 0.011, "Mn": -0.008, "Fe": 0.043}, "spins along a": {"Ta1": -0.001, "Ta2": -0.001, "Mn": -0.004, "Fe": 0.035}}}, "structure": {"cell": {"a": 3.053, "c": 9.123}, "sites": [["Ta", "1a", 0, 0, 0], ["Ta", "2g", 0, 0, 0.3325], ["Mn", "2h", 0.5, 0.5, 0.1671], ["Fe", "1d", 0.5, 0.5, 0.5]], "relaxed_in": "r²SCAN", "starting_structure": "a calculated one from the Alexandria database"}, "ground_state": {"method": "r²SCAN", "program": "dft", "energy_above_hull_meV_per_atom": 26, "magnetic_order": "ferromagnetic", "kind_of_order_is_decided_in_this_method": false}, "notes_on_the_results": {"notes": ["Spin–orbit coupling is added to the collinear state by second variation. In r²SCAN the spin moments within atomic spheres are Ta2 −0.11, Mn −0.08, Fe 1.48 μB.", "The easy axis is c. Spins at right angles to it, along a, cost 2.08 meV per magnetic atom more, so K = 3.92 MJ/m³, to within about 0.11 from the k-points and how they are summed.", "In meV per magnetic atom, the energy along a less that along c is made of +2.04 from spin–orbit coupling in second variation with smearing, +0.05 from removing the smearing and −0.01 from the dipolar fields between the atoms (without a sample's shape). Half the change in each element's spin–orbit energy is Ta +2.04, Mn −0.08, Fe −0.12. That splits what two elements cause together equally between them, and would add up to the first part if second order were exact.", "Orbital moments are means over a site's atoms, projected on orthogonalised (Löwdin) atomic orbitals, in second variation, and positive where parallel to the atom's spin.", "The anisotropy field 2|K|/M would be 84.8 T and the hardness 19.12, but no field, magnetic hardness or energy product is given as a value where μ₀M is under 0.2 T.", "The dipolar part is summed over the spin density of the run without spin–orbit coupling. It leaves out each atom's field on itself, taking an atom to be all the points that lie nearest to it.", "In its projected form, r²SCAN sees the spin density only along the direction that is being tested, so a tilt of the spins away from that direction has no exchange field.", "The finest k-mesh has 11,664 points. The directions' energies are summed on it by tetrahedra, which have no smearing but converge more slowly with the k-mesh. The density, the spin and orbital moments and the elements' shares have a Gaussian smearing of 0.1 eV. The PAW data and the cutoff, of 561 eV, are the defaults of the DFT code.", "The remaining notes are on the crystal's structure and ground state.", "The magnetic order is undecided, since the lowest states are too close to rank with confidence."]}, "run_times": {"this_property": ["r²SCAN single point (6 atoms, 432 k-points, spin-polarised): 14 s on 4 vCPUs (Intel Xeon).", "NumPy and SciPy, dipolar sum over the spin density: 3 s on 4 vCPUs (Intel Xeon).", "r²SCAN single point with force-theorem magnetic anisotropy, continued from the converged state, 2 runs (6 atoms, 432 k-points, spin-polarised): 2.2 min (3,456-point k-mesh for the non-self-consistent bands) and 4.5 min (11,664-point k-mesh for the non-self-consistent bands) on 4 vCPUs (Intel Xeon).", "Together these used 28 vCPU-minutes."]}}